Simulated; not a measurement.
{"formula": "NaSrCeBr6", "space_group": "P-31c", "property": "magnetic ground state among collinear orders", "method": {"name": "r²SCAN+U (U = 1 eV on Ce)", "program": "dft", "known_error": "On oxides and halides of Ce and uranium we have tested it on only two measured magnets, which are too few to give its error."}, "notes": ["The moments are spins alone, and a site's is that within a sphere whose radius is about 0.4 of its atom's shortest bond.", "This is the lowest state found from seven collinear starts.", "The electrons with a U may settle in several states, and this is the lowest that a search found in this cell. The moment on Ce is the spin alone, without the orbital moment, which opposes the spin and is usually larger.", "In our tests on UO₂, CeO₂ and CeF₃, the gap in r²SCAN+U was about 1 to 3 eV too narrow (against the measured gaps in Chen and Kaltsoyannis, J. Phys. Chem. C 126, 11426, 2022; Lukens et al., Chemical Science, 2023; and Itoh et al., Journal of Luminescence, 2009)."], "caution": "Some of these results are doubtful; see the notes after them.", "structure": {"cell": {"a": 7.427, "c": 13.388}, "sites": [["Na", "2c", "1/3", "2/3", 0.25], ["Sr", "2b", 0, 0, 0], ["Ce", "2d", "2/3", "1/3", 0.25], ["Br", "12i", 0.0033, 0.3461, 0.627]], "relaxed_in": "r²SCAN+U (U = 1 eV on Ce)", "starting_structure": "a calculated one from the Alexandria database"}, "values": {"magnetic_order": "ferromagnetic", "kind_of_order_is_decided_in_this_method": false, "net_moment_μB_per_formula_unit": 1.0, "magnetisation_T": 0.036, "site_moments_μB": {"Ce": 1.01}}, "ground_state": {"method": "r²SCAN+U", "program": "dft", "energy_above_hull_meV_per_atom": 27}, "notes_on_the_results": {"notes": ["The magnetic order is undecided, since the lowest states are too close to rank with confidence. One of them has opposed spins and no net moment, and the values are for another. The spins lie 7.4 Å or more apart and hardly couple, so they would be paramagnetic at all but the lowest temperatures."]}}